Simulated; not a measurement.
{"formula": "ScAgZnIn", "space_group": "F-43m", "property": "relaxed structure and formation energy", "method": {"name": "r²SCAN", "program": "dft", "known_error": "On alloys and other crystals with few anions or none in our tests, it missed measured formation enthalpies by 0.05 eV per atom and volumes by 1.5% on average. Its competing phases and elements may have used any of our builds. Put on one zero, their energies agreed within 0.13 meV per atom in nine of ten, but about one magnetic run in fifty ended in another state."}, "notes": ["A learned potential took the relaxation's first steps, and DFT finished it. No distortion of lower symmetry was looked for, except any that an order of spins or orbitals brings, so the crystal may be unstable against one.", "The hull is built from a list of measured and predicted phases of these elements, in the same method. Most of those were relaxed by a learned potential and then loosely by DFT, which in a few left the potential's cell as it was.", "In our tests the cohesive energies of 22 transition metals missed by 0.4 eV per atom on average, and a compound carries its elements' errors in proportion.", "The states at the Fermi level are averaged over about 0.1 eV.", "Our list of phases has no other structure of this formula, so none was compared."], "structure": {"cell": {"a": 6.668}, "sites": [["Sc", "4a", 0, 0, 0], ["Ag", "4c", 0.25, 0.25, 0.25], ["Zn", "4d", 0.75, 0.75, 0.75], ["In", "4b", 0.5, 0.5, 0.5]], "relaxed_in": "r²SCAN", "before_relaxation": {"source": "a calculated one from the Alexandria database", "space_group": "F-43m", "cell": {"a": 6.725}, "sites": [["Sc", "4a", 0, 0, 0], ["Ag", "4c", 0.25, 0.25, 0.25], ["Zn", "4d", 0.75, 0.75, 0.75], ["In", "4b", 0.5, 0.5, 0.5]]}}, "values": {"formation_energy_eV_per_atom": -0.308, "energy_above_hull_meV_per_atom": 53, "cohesive_energy_eV_per_atom": 3.0, "band_gap_eV": 0.0, "states_at_fermi_level_per_eV_per_atom": 0.31, "unenhanced_sommerfeld_coefficient_mJ_per_K2_per_mol_of_atoms": 0.74, "density_g_per_cm3": 7.46, "volume_Å3_per_atom": 18.53, "magnetic_order": "none", "dimensions_of_bonding": 3, "is_polar": false, "nearest_neighbours_Å": {"Ag–In": 2.89, "Sc–Ag": 2.89, "Zn–In": 2.89}, "neighbours": {"Sc": "4 Ag at 2.89 Å, 4 Zn at 2.89 Å and 6 In at 3.33 Å", "Ag": "4 Sc at 2.89 Å, 4 In at 2.89 Å and 6 Zn at 3.33 Å", "Zn": "4 In at 2.89 Å, 4 Sc at 2.89 Å and 6 Ag at 3.33 Å", "In": "4 Ag at 2.89 Å, 4 Zn at 2.89 Å and 6 Sc at 3.33 Å"}, "lowest_mixture_of_other_formulas": [{"formula": "ScZnIn", "space_group": "P6_3mc", "share_of_atoms": 0.471, "formation_energy_eV_per_atom": -0.479, "structure_is_from": "OQMD"}, {"formula": "ScAg2In", "space_group": "Fm-3m", "share_of_atoms": 0.326, "formation_energy_eV_per_atom": -0.337, "structure_is_from": "the Materials Project"}, {"formula": "Sc2AgZn16", "space_group": "R3m", "share_of_atoms": 0.111, "formation_energy_eV_per_atom": -0.206, "structure_is_from": "Alexandria"}, {"formula": "Ag7In", "space_group": "Fm-3m", "share_of_atoms": 0.093, "formation_energy_eV_per_atom": -0.032, "structure_is_from": "Alexandria"}], "energy_above_that_mixture_meV_per_atom": 53}, "notes_on_the_results": {"notes": ["The formation energy is relative to hcp Sc (ferromagnetic in r²SCAN, unlike the real metal; the moments lower that metal by about 40 meV per Sc atom), fcc Ag, hcp Zn and tetragonal In.", "No lower state came from starting with parallel spins. The first, coarse run had moments, which died in the relaxation."]}, "run_times": {"relaxation_and_ground_state": ["The learned potential PET-MAD, first guess at the structure, which DFT may not use (4 atoms): 16 s on 4 vCPUs (AMD EPYC).", "r²SCAN single point, 4 runs (4 atoms): from 4 s (432 k-points, light settings) to 6 s (432 k-points, spin-polarised, light settings) on 4 vCPUs (AMD EPYC), summing to 20 s.", "r²SCAN relaxation, 3 runs (4 atoms, 4 steps): from 10 s to 26 s (both of those: 8×8×8 k-mesh, spin-polarised) on 4 vCPUs, summing to 52 s.", "r²SCAN single point with band energies (4 atoms, 9×9×9 k-mesh, bands at 108 k-points): 10 s on 4 vCPUs (AMD EPYC).", "Together these used 6.5 vCPU-minutes."]}}